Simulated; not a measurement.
{"formula": "SrCu2BS4", "space_group": "I-42m", "property": "magnetic ground state among collinear orders", "method": {"name": "r²SCAN", "program": "dft", "known_error": "On metals with no moment on V to Ni or in an f shell in our tests, it told rightly whether a magnet has a net moment or is an antiferromagnet in 4 of 7, gave moments to 7 of 18 that have no magnetic order, and made weak magnets' moments several times too large. Its competing phases and elements may have used any of our builds. Put on one zero, their energies agreed within 0.13 meV per atom in nine of ten, but about one magnetic run in fifty ended in another state."}, "notes": ["The moments are spins alone, and a site's is that within a sphere whose radius is about 0.4 of its atom's shortest bond.", "This is the lowest state found from seven collinear starts."], "caution": "Some of these results are doubtful; see the notes after them.", "values": {"magnetic_order": "ferromagnetic", "kind_of_order_is_decided_in_this_method": false, "net_moment_μB_per_formula_unit": 0.41, "magnetisation_T": 0.034, "site_moments_μB": {"Cu": 0.1}, "spin_polarisation_at_fermi_level_percent": -10}, "structure": {"cell": {"a": 6.08, "c": 7.583}, "sites": [["Sr", "2a", 0, 0, 0], ["Cu", "4d", 0, 0.5, 0.25], ["B", "2b", 0, 0, 0.5], ["S", "8i", 0.1835, 0.1835, 0.3545]], "relaxed_in": "r²SCAN", "starting_structure": "a calculated one from the Alexandria database"}, "ground_state": {"method": "r²SCAN", "program": "dft", "energy_above_hull_meV_per_atom": 25}, "notes_on_the_results": {"notes": ["Its moments are too faint for the states to be ranked, so the kind of order isn't decided.", "The polarisation is averaged over about 0.1 eV, and is negative since it favours the minority spin.", "DFT often gives a metal weak moments that the real one lacks, so this one's may not be real."]}}